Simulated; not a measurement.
{"formula": "Nb2Mn3Fe", "space_group": "C2", "property": "magnetic ground state among collinear orders", "method": {"name": "r²SCAN", "program": "dft", "known_error": "On metals of V to Ni other than oxides and halides in our tests, it told rightly whether a magnet has a net moment or is an antiferromagnet in 82 of 96, made strong magnets' net moments 14% too large on average, and gave moments to 13 of 22 that have no magnetic order. Its competing phases and elements may have used any of our builds. Put on one zero, their energies agreed within 0.13 meV per atom in nine of ten, but about one magnetic run in fifty ended in another state."}, "notes": ["The moments are spins alone, and a site's is that within a sphere whose radius is about 0.4 of its atom's shortest bond.", "A label such as Mn1 counts that element's sites, in the structure's order.", "r²SCAN puts the magnetic metals Cr, Fe and Co too low in energy beside many of their compounds, so one that has been made can seem unstable, most of all where that element is among its competing phases.", "Plain r²SCAN's moments in the antiferromagnetic metals that we tested were about right where the measured ones are large, but 1 to 2 μB too high where those are about 2 μB or less. Plain r²SCAN also gives moments, small or large, to many metals that have no magnetic order."], "caution": "Some of these results are doubtful; see the notes after them.", "structure": {"cell": {"a": 8.569, "b": 4.903, "c": 4.966, "beta": 125.12}, "sites": [["Nb", "4c", 0.1272, 0, 0.8774], ["Mn", "2a", 0, 0.5184, 0], ["Mn", "4c", 0.2444, 0.2894, 0.4946], ["Fe", "2b", 0, 0.5307, 0.5]], "relaxed_in": "r²SCAN", "starting_structure": "a calculated one from the Alexandria database"}, "values": {"magnetic_order": "antiferromagnetic", "kind_of_order_is_decided_in_this_method": true, "net_moment_μB_per_formula_unit": 0.0, "site_moments_μB": {"Nb": [0.14, -0.14], "Mn1": [2.71, -2.71], "Mn2": [2.83, -2.83], "Fe": [2.28, -2.28]}, "list_of_orders": [{"order": "spins opposed in 1/3 of the Mn–Mn pairs at 2.47 Å, 1/6 of the Fe–Mn pairs at 2.47 Å and half at 4.28 Å", "energy_meV_per_magnetic_atom": -25}, {"order": "the ground state's order (spins opposed in 2/3 of the Mn–Mn pairs at 2.47 Å, 1/3 of the Fe–Mn pairs at 2.47 Å and 2/3 at 4.28 Å)", "energy_meV_per_magnetic_atom": -13.5}, {"order": "parallel spins on Mn and Fe with Nb opposed", "energy_meV_per_magnetic_atom": 0}, {"order": "Fe opposed to Mn (spins opposed in none of the Mn–Mn pairs at 2.47 Å, all of the Fe–Mn pairs at 2.47 Å and all at 4.28 Å)", "energy_meV_per_magnetic_atom": 117}]}, "ground_state": {"method": "r²SCAN", "program": "dft", "energy_above_hull_meV_per_atom": 44}, "notes_on_the_results": {"notes": ["By their coarse meshes of k-points, the list's energies can be several meV off.", "The crystal's relaxation began in space group R-3m with 6 atoms in the primitive cell, and didn't keep that symmetry.", "Another structure of this formula, one from OQMD in space group P6_3/mmc, lies 10 meV per atom below the crystal.", "Spins are opposed in all of the Mn1–Mn2 pairs at 2.40 Å and in all of the Fe–Mn2 pairs at 2.42 Å. The spins form (010) layers 1.3 Å apart, two up and two down.", "This is the lowest state found from 25 collinear starts. The list's distances and energies, per Mn or Fe atom, are from rougher runs with fewer k-points, on one structure close to the final one. With the two compared states relaxed and with the full k-points, this state lies 40 meV per Mn or Fe atom below the state whose large Mn and Fe spins are parallel. The order that is lowest in the list ends 9.7 meV per Mn or Fe atom above this one. The list leaves out further states, from +8.1 up.", "By our own fit to the orders' energies, the couplings compete. So a non-collinear order, which this search leaves out, may be lower.", "This order ends lower than in the list, after a relaxation that shifts atoms by up to 0.11 Å."]}}